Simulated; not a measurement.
{"material": "perovskite LaScO₃, as a (001) film at −2% biaxial strain", "wanted": "its permittivity, soft modes and gap, as a capacitor's dielectric", "series": ["perovskite LaMO₃, as a (001) film at −2% biaxial strain: M changes", "perovskite LaScO₃, as a (001) film under biaxial strain: the strain changes", "perovskite LaScO₃, as a (hkl) film at −2% biaxial strain: the film's plane changes", "perovskite AScO₃, as a (001) film at −2% biaxial strain: A changes"], "method": "Plane-wave PAW DFT in VASP 6.6.1 (a patched build, r10), at 0 K and without spin, in a neutral periodic cell, La₄Sc₄O₁₂. It has a cutoff of 600 eV, mostly the GW potentials, a correction for Pulay stress, and 16 k-points, moved a quarter of a step off Γ. The learned potential PET-MAD searched for distortions from 34 shaken starts, in 2 orientations, and PBEsol relaxed its lowest 2 minima and went on from the lowest. Each functional relaxed the atoms and the lattice itself, and went on downhill wherever a vibration at Γ was unstable, alone or with a strain, whose stiffness was taken from the learned potential. So only distortions with this cell's period were tried. The film is a bulk cell with no surfaces, which can stretch and shear out of its plane. Its strain is counted from the stress-free cell's lattice in the same functional, made cubic at its own volume, and is positive in tension. Force constants are by central differences: along all 57 directions in PBEsol, and along the soft and polar ones (8 in r²SCAN+rVV10 and 8 in the LDA) in the others, with PBEsol's between the rest. Optical permittivities and Born charges are by perturbation theory, which VASP doesn't have for meta-GGAs. So each permittivity that is labelled r²SCAN+rVV10 has that functional's structure and forces, but PBEsol's optical part and Born charges on that structure. For fields of 1 MV/cm, the atoms are relaxed at fixed strain under the field's forces on their zero-field Born charges, with the symmetry that the field leaves. Gaps are on a finer mesh through Γ. A hybrid's is for the r²SCAN+rVV10 structure, as PBEsol's gap there plus the hybrid's change from it on a coarse mesh. The dielectric-dependent hybrid is PBE0 with its share of exact exchange set to 1 over PBEsol's mean optical permittivity there.", "definitions": "Permittivities are relative and at fixed strain, for one domain with classical ions at 0 K, and have no part from moving walls, hopping defects or carriers. a, b and c are the conventional axes of the ideal perovskite structure, as this cell deforms them. Where it shears them, values along a, b and c are along the three perpendicular directions that lie nearest to them. A mean is a third of the trace. A numerical range is for every force constant being 0.1 eV/Å² stiffer or softer, and a permittivity is given as over a value where a direction that carries a dipole is too flat to resolve. The permittivity between two fields is the change in electric displacement over the change in field, each applied to the relaxed cell. An axis's soft mode is the lowest transverse vibration that gives at least a tenth of the ions' permittivity along it, or else the one that gives most. Where several give about a tenth, a slight change in the forces can change which that is. Even with no strain, a film's plane can split equal vibrations, and so their share. A negative frequency is an imaginary one. A polar distortion is one that allows a polarisation which the ions on their ideal sites wouldn't, and may be only a dopant's off-centring. Shifts are from the nearest ideal sites, less the anions' mean shift. Their polarisation has no part from the electrons, and includes that of the atoms that move around a dopant or vacancy, which isn't ferroelectricity. Space groups hold within 0.012 Å, and coordinations are Hoppe's effective ones. A cell's framework is the bonds of the cations on Sc's sites, up to 1.3 times each one's mean length. The cell counts as its phase while it keeps most of the ideal framework's bonds, gains few others, and keeps roughly its shape, so it may be tilted, distorted, or rebuilt around a dopant.", "known_errors": ["Against measurements, where the first method is judged by marks that were set beforehand. In these checks alone, a cell with any polar distortion counts as having a 1/ε of 0, since none of the measured crystals is ferroelectric.", "1/ε of zirconates, hafnates, scandates and like perovskites at room temperature, in r²SCAN+rVV10, PBEsol and the LDA: 22 values are off by a mean 10%, 13% and 11%, or with signs −2.5%, −8% and −2.3% (mark 20%). That passes.", "1/ε between undoped oxides or their axes, in r²SCAN+rVV10, PBEsol and the LDA: 20 changes are off by 23%, 24% and 26% of their mean size (mark 50%); the sign is right in 20, 20 and 20 of 20 (mark 80%). That passes. Scored again afterwards, with each polar cell's own permittivity: 20 changes are off by 24%, 26% and 26% of their mean size; the sign is right in 20, 19 and 20 of 20.", "Anatase's soft mode under strain, with no measurement on strained rutile, in r²SCAN+rVV10, PBEsol and the LDA: 3 changes are off by 113%, 121% and 62% of their mean size (mark 50%); the sign is right in 3, 3 and 3 of 3 (mark 100%). That misses.", "The permittivity in a field has no check against measurements for such oxides.", "Undoped oxides' soft modes at room temperature, in r²SCAN+rVV10, PBEsol and the LDA: 11 values are off by a mean 17%, 27% and 15%, or with signs −14%, −27% and −9% (mark 15%). That misses.", "Lattice constants from rutile to RuO₂, IrO₂ and SnO₂, in r²SCAN+rVV10, PBEsol and the LDA: 6 changes are off by 10%, 17% and 16% of their mean size (mark 20%); the sign is right in 6, 6 and 6 of 6 (mark 100%). That passes.", "Undoped oxides' lattice constants at room temperature, in r²SCAN+rVV10, PBEsol and the LDA: 12 values are off by a mean 0.2%, 0.3% and 1.2%, or with signs −0.2%, −0.3% and −1.2% (mark 0.5%). That passes.", "Undoped oxides' optical permittivity, which for the first method is PBEsol's on its structure, in r²SCAN+rVV10, PBEsol and the LDA: 7 values are off by a mean 15%, 16% and 15%, or with signs 15%, 16% and 15% (mark 10%). That misses.", "Undoped oxides' gaps, mostly optical ones, in HSE06, the dielectric-dependent hybrid, r²SCAN+rVV10, PBEsol and the LDA: 18 values are off by a mean 8%, 6%, 29%, 42% and 40%, or with signs −2.6%, 3.0%, −29%, −42% and −40% (mark 10%); 11 changes are off by 38%, 20%, 38%, 48% and 43% of their mean size (mark 50%); the sign is right in 10, 11, 10, 9 and 10 of 11 (mark 80%). That passes.", "A ferroelectric cell's permittivity is that of one frozen domain. So a dopant or strain that makes it more polar can lower it here, and yet raise it at room temperature, by bringing the Curie point nearer. No such permittivity has a check against measurements.", "A finer k-mesh moved a soft mode's force constant by up to 0.1 eV/Å² in rutile, anatase and SrTiO₃, which is about 3% of a permittivity of 100, and 30% of one of 1,000. Equivalent axes can differ by as much. Four cases were repeated whole on finer meshes, which moved their gaps by under 1%.", "In the first 63 repeats in Quantum ESPRESSO, with other potentials, PBEsol's 1/ε differed by a median 3%. Soft crystals differed more: KTaO₃'s permittivity was about 330 here and 2,500 there, and BaO's 109 and 75.", "The learned potential slightly favours polar forms. Of the first 135 cells that were searched again from another seed, two ended lower, by 1 and 4 meV per formula unit. "], "static_permittivity_normal_to_the_film": {"r²SCAN+rVV10": 32.1, "PBEsol": 34.1, "LDA": 32.2}, "static_permittivity_along_a_b_c": {"r²SCAN+rVV10": [25.0, 26.4, 32.0], "PBEsol": [26.1, 28.6, 34.1], "LDA": [24.9, 27.4, 32.2]}, "mean_static_permittivity": {"r²SCAN+rVV10": 27.8, "PBEsol": 29.6, "LDA": 28.1}, "optical_permittivity_along_a_b_c": {"PBEsol on the r²SCAN+rVV10 structure": [5.15, 5.01, 5.15], "PBEsol": [5.15, 5.0, 5.15], "LDA": [5.17, 5.03, 5.18]}, "normal to the film": {"static_permittivity's_numerical_range": {"r²SCAN+rVV10": [31.5, 32.7], "PBEsol": [33.4, 34.9], "LDA": [31.6, 32.8]}, "permittivity_between_fields_of_±1_MV_per_cm": {"r²SCAN+rVV10": 32.0, "PBEsol": 34.2, "LDA": 32.3}, "polarisation_gained_in_each_field_uC_per_cm2": {"r²SCAN+rVV10": [2.74, 2.74], "PBEsol": [2.94, 2.94], "LDA": [2.77, 2.77]}, "energy_stored_in_each_field_J_per_cm3": {"r²SCAN+rVV10": [1.37, 1.37], "PBEsol": [1.47, 1.47], "LDA": [1.38, 1.38]}}, "soft_mode_along_a_b_c_per_cm": {"r²SCAN+rVV10": [172, 150, 172], "PBEsol": [167, 141, 167], "LDA": [174, 148, 174]}, "its_share_of_the_ions'_permittivity": {"r²SCAN+rVV10": [0.1, 0.51, 0.43], "PBEsol": [0.18, 0.52, 0.36], "LDA": [0.2, 0.51, 0.33]}, "the_cell's_lowest_and_highest_optical_vibration_per_cm": {"PBEsol": [91, 688]}, "gap_eV": {"r²SCAN+rVV10": 4.51, "PBEsol": 3.92, "LDA": 3.89, "HSE06": 5.87, "dielectric-dependent hybrid": 6.05}, "dielectric-dependent_hybrid's_share_of_exact_exchange": 0.196, "space_group": {"r²SCAN+rVV10": "P2_1/m", "PBEsol": "P2_1/m", "LDA": "P2_1/m"}, "a_b_c_A": {"r²SCAN+rVV10": [3.961, 3.961, 4.112], "PBEsol": [3.947, 3.947, 4.1], "LDA": [3.913, 3.913, 4.066]}, "angles_deg": {"r²SCAN+rVV10": [90.0, 89.1, 90.0], "PBEsol": [90.0, 88.9, 90.0], "LDA": [90.0, 89.0, 90.0]}, "volume_per_formula_unit_A3": {"r²SCAN+rVV10": 64.5, "PBEsol": 63.84, "LDA": 62.24}, "mean_polar_shift_of_Sc_along_a_b_c_A": {"r²SCAN+rVV10": [0.0, 0.0, 0.0], "PBEsol": [0.0, 0.0, 0.0], "LDA": [0.0, 0.0, 0.0]}, "mean_angle_at_the_anions_that_join_octahedra_deg": {"r²SCAN+rVV10": 148.9, "PBEsol": 148.1, "LDA": 148.5}, "as_a_film": {"normal_along_a_b_c": [-0.01, 0.0, 1.0], "mean_stress_in_the_plane_GPa": {"r²SCAN+rVV10": -6.4, "PBEsol": -6.1, "LDA": -6.5}, "energy_over_the_stress-free_cell_meV_per_formula_unit": {"r²SCAN+rVV10": 51.2, "PBEsol": 47.5, "LDA": 48.9}}, "what_explains_them_in_r²SCAN+rVV10": {"by_element": {"La": {"mean_bond_A": 2.506, "shortest_bond_A": 2.358, "coordination": 6.7, "largest_shift_A": 0.26, "mean_PBEsol_born_charge_along_a_b_c_e": [4.28, 3.98, 4.37]}, "Sc": {"mean_bond_A": 2.08, "shortest_bond_A": 2.054, "coordination": 6.0, "largest_shift_A": 0.0, "mean_PBEsol_born_charge_along_a_b_c_e": [4.14, 4.09, 3.95]}, "O": {"largest_shift_A": 0.59, "mean_PBEsol_born_charge_along_a_b_c_e": [-2.81, -2.69, -2.77]}}, "framework's_bonds": {"ideal": 24, "lost": 0, "new": 0}, "valence_edge": {"over_the_mean_potential_at_the_oxygen_cores_eV": 121.56, "elements'_shares": {"O": 0.96}}, "conduction_edge": {"over_the_mean_potential_at_the_oxygen_cores_eV": 126.08, "elements'_shares": {"Sc": 0.58, "La": 0.37}}}, "changes": {"from": "perovskite LaScO₃, as a (001) film at 0% biaxial strain", "1000 over the static permittivity normal to the film": {"r²SCAN+rVV10": -2.5, "PBEsol": -2.9, "LDA": -2.9, "methods_agree_on_the_sign": "yes"}, "1000 over the mean static permittivity": {"r²SCAN+rVV10": 2.3, "PBEsol": 2.2, "LDA": 2.1, "methods_agree_on_the_sign": "yes"}, "the permittivity between fields of ±1 MV/cm normal to the film": {"r²SCAN+rVV10": 2.5, "PBEsol": 3.0, "LDA": 2.8, "methods_agree_on_the_sign": "yes"}, "the gap, in eV": {"r²SCAN+rVV10": 0.0, "PBEsol": -0.01, "LDA": 0.0, "HSE06": 0.0, "dielectric-dependent hybrid": -0.02, "methods_agree_on_the_sign": "too close to tell"}}, "a_further_search": "A search three times as long as the first, from another seed, ended no more than 0.5 meV per formula unit lower in PBEsol.", "r²SCAN+rVV10_structure": {"cell_A": [[4.027, 0.0, 4.112], [-3.894, 0.0, 4.112], [0.0, -7.921, 0.0]], "fractional_positions": {"La": "0.9586 0.0114 0.5000; 0.0414 0.9886 0.0000; 0.4555 0.4931 0.5000; 0.5445 0.5069 0.0000", "Sc": "0.0000 0.5000 0.7500; 0.0000 0.5000 0.2500; 0.5000 0.0000 0.7500; 0.5000 0.0000 0.2500", "O": "0.0276 0.5982 0.5000; 0.9724 0.4018 0.0000; 0.2044 0.2045 0.6961; 0.5341 0.9011 0.5000; 0.2044 0.2045 0.3039; 0.4659 0.0989 0.0000; 0.2948 0.7057 0.7985; 0.2948 0.7057 0.2015; 0.7052 0.2943 0.7015; 0.7956 0.7955 0.8039; 0.7052 0.2943 0.2985; 0.7956 0.7955 0.1961"}}, "run_times": ["a search with the learned potential PET-MAD, 3 runs (20 atoms): 52 to 106 s each on 16 vCPUs (AMD EPYC, Intel Xeon).", "PBEsol relaxation in VASP, 7 runs (20 atoms): 201 to 726 s each on 16 vCPUs (AMD EPYC, Intel Xeon).", "PBEsol forces on displaced atoms in VASP, 5 runs (20 atoms): 756 to 1,332 s each on 16 vCPUs (AMD EPYC).", "r²SCAN+rVV10 relaxation in VASP, 2 runs (20 atoms): 596 to 643 s each on 16 vCPUs (Intel Xeon).", "PBEsol permittivity and Born charges by perturbation theory in VASP, 3 runs (20 atoms): 718 to 2,696 s each on 16 vCPUs (AMD EPYC).", "r²SCAN+rVV10 forces on displaced atoms in VASP, 4 runs (20 atoms): 874 to 1,432 s each on 16 vCPUs (AMD EPYC, Intel Xeon).", "r²SCAN+rVV10 relaxation under constant forces in VASP (20 atoms): 1,037 s on 16 vCPUs (AMD EPYC).", "r²SCAN+rVV10 levels on a fine mesh in VASP (20 atoms): 814 s on 16 vCPUs (AMD EPYC).", "PBEsol relaxation under constant forces in VASP (20 atoms): 328 s on 16 vCPUs (AMD EPYC).", "PBEsol levels on a fine mesh in VASP, 3 runs (20 atoms): 169 to 200 s each on 16 vCPUs (AMD EPYC).", "LDA relaxation in VASP, 2 runs (20 atoms): 286 to 294 s each on 16 vCPUs (AMD EPYC).", "LDA forces on displaced atoms in VASP, 2 runs (20 atoms): 513 to 1,058 s each on 16 vCPUs (AMD EPYC).", "LDA permittivity and Born charges by perturbation theory in VASP (20 atoms): 1,623 s on 16 vCPUs (AMD EPYC).", "LDA relaxation under constant forces in VASP (20 atoms): 132 s on 16 vCPUs (Intel Xeon).", "LDA levels on a fine mesh in VASP (20 atoms): 297 s on 16 vCPUs (AMD EPYC).", "HSE06 single point in VASP, 2 runs (20 atoms): 361 to 379 s each on 32 vCPUs (AMD EPYC).", "dielectric-dependent hybrid single point in VASP (20 atoms): 436 s on 32 vCPUs (AMD EPYC)."]}